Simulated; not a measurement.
{"formula": "K2TcI2Br4", "space_group": "C2/m", "property": "relaxed structure and formation energy", "method": {"name": "r²SCAN+rVV10", "program": "dft"}, "notes": ["The values with spin–orbit coupling rest on a further run, with no atom moved and the spins started along c. All the others leave it out.", "The hull is built from a list of measured and predicted phases of these elements, in the same method. Most of those were relaxed by a learned potential and then loosely by DFT, which in a few left the potential's cell as it was.", "In our tests the cohesive energies of 22 transition metals missed by 0.4 eV per atom on average, and a compound carries its elements' errors in proportion.", "The density takes Tc's mass number as 98.", "The formation energy is relative to bcc K, hcp Tc, solid I₂ and solid Br₂.", "Our list of phases has no other structure of this formula, so none was compared.", "Technetium has no stable isotope, so this crystal is radioactive.", "Its gap is called direct or indirect in the zone of the magnetic cell, which is twice as large as the crystal's primitive cell and folds its bands.", "Without a U, the gap in r²SCAN+rVV10 of a compound with moments on an open d shell can be several times too narrow.", "With spin–orbit coupling a gap in r²SCAN+rVV10 is usually too narrow, so it needn't be nearer the real one than the gap without.", "r²SCAN+rVV10 can choose the wrong magnetic order, or give one to a crystal that really has none."], "structure": {"cell": {"a": 13.023, "b": 7.387, "c": 7.544, "beta": 124.51}, "sites": [["K", "4i", 0.25, 0, 0.7836], ["Tc", "2a", 0, 0, 0], ["I", "4i", 0.2504, 0, 0.3169], ["Br", "8j", 0.0328, 0.2404, 0.7993]], "relaxed_in": "r²SCAN+rVV10", "before_relaxation": {"source": "a calculated one from the Alexandria database", "space_group": "C2/m", "cell": {"a": 13.241, "b": 7.643, "c": 7.856, "beta": 124.21}, "sites": [["K", "4i", 0.2531, 0, 0.7851], ["Tc", "2a", 0, 0, 0], ["I", "4i", 0.2441, 0, 0.3162], ["Br", "8j", 0.0391, 0.2346, 0.814]]}}, "values": {"formation_energy_eV_per_atom": -1.138, "energy_above_hull_meV_per_atom": 10, "cohesive_energy_eV_per_atom": 3.06, "band_gap_eV": 1.7, "gap_is_direct": false, "least_direct_gap_eV": 1.72, "density_g_per_cm3": 4.16, "volume_Å3_per_atom": 33.22, "magnetic_order": "antiferromagnetic", "kind_of_order_is_decided_in_this_method": true, "net_moment_μB_per_formula_unit": 0.0, "formation_energy_with_spin_orbit_eV_per_atom": -1.132, "band_gap_with_spin_orbit_eV": 1.5, "dimensions_of_bonding": 3, "is_polar": false, "nearest_neighbours_Å": {"Tc–Br": 2.52, "Tc–I": 2.74, "K–Br": 3.39}, "neighbours": {"K": "8 Br (4 at 3.39 to 3.40 and 4 at 4.09 to 4.21 Å) and 4 I (1 at 3.52, 2 at 3.77 and 1 at 4.02 Å) [distorted KBr₈I₄ cuboctahedron]", "Tc": "4 Br at 2.52 Å and 2 I at 2.74 Å [TcBr₄I₂ octahedron]", "I": "1 Tc at 2.74 Å and 4 K (1 at 3.52, 2 at 3.77 and 1 at 4.02 Å)", "Br": "1 Tc at 2.52 Å and 4 K (2 at 3.39 to 3.40 and 2 at 4.09 to 4.21 Å)"}, "lowest_mixture_of_other_formulas": [{"formula": "K2TcBr6", "space_group": "P2_1/c", "share_of_atoms": 0.667, "formation_energy_eV_per_atom": -1.272, "structure_is_by_analogy": true}, {"formula": "K2TcI6", "space_group": "P2_1/c", "share_of_atoms": 0.333, "formation_energy_eV_per_atom": -0.9, "structure_is_from": "the Materials Project"}], "energy_above_that_mixture_meV_per_atom": 10}, "notes_on_the_results": {"notes": ["DFT reaches this structure both by itself and after a learned potential has taken the relaxation's first steps. No distortion of lower symmetry was looked for, except any that an order of spins or orbitals brings, so the crystal may be unstable against one."], "on_the_method": {"known_error": "On compounds with a large volume per atom in our tests, it missed measured formation enthalpies by 0.06 eV per atom and volumes by 1.7% on average. Its competing phases and elements may have used any of our builds. Put on one zero, their energies agreed within 0.13 meV per atom in nine of ten, but about one magnetic run in fifty ended in another state."}}, "run_times": {"relaxation_and_ground_state": ["The learned potential PET-MAD, first guess at the structure, which DFT may not use (9 atoms): 10 s on 4 vCPUs (AMD EPYC).", "r²SCAN+rVV10 single point, 8 runs (9 atoms): from 6 s (3×3×3 k-mesh, light settings) to 19 s (36 k-points, spin-polarised, light settings) on 4 vCPUs (Intel Xeon), summing to 1.9 min.", "r²SCAN+rVV10 single point, 8 runs (spin-polarised): from 6 s (18 atoms, 18 k-points, light settings) to 15 s (9 atoms, 128 k-points) on 16 vCPUs, summing to 77 s.", "r²SCAN+rVV10 relaxation, 2 runs (9 atoms, 3×3×3 k-mesh, spin-polarised): 10 s (5 steps) and 13 s (7 steps) on 16 vCPUs.", "r²SCAN+rVV10 single point with band energies, 3 runs (18 atoms, spin-polarised): from 9 s (12 k-points, bands at 11 k-points) to 31 s (64 k-points, bands at 25 k-points) on 16 vCPUs, summing to 70 s.", "r²SCAN+rVV10+SOC single point with band energies, 2 runs (18 atoms, 12 k-points): 47 s (bands at 11 k-points) and 66 s (with a search for the band edges over many further k-points) on 16 vCPUs (Intel Xeon).", "Together these used 84 vCPU-minutes."]}}